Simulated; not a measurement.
{"formula": "La2FeCoSi2", "space_group": "P-4m2", "property": "magnetic ground state among collinear orders", "method": {"name": "r²SCAN", "program": "dft", "known_error": "On metals of V to Ni other than oxides and halides in our tests, it told rightly whether a magnet has a net moment or is an antiferromagnet in 82 of 96, made strong magnets' net moments 14% too large on average, and gave moments to 13 of 22 that have no magnetic order. Its competing phases and elements may have used any of our builds. Put on one zero, their energies agreed within 0.13 meV per atom in nine of ten, but about one magnetic run in fifty ended in another state."}, "notes": ["The moments are spins alone, and a site's is that within a sphere whose radius is about 0.4 of its atom's shortest bond.", "Moments that are too large can reverse the polarisation's sign, as they do in iron.", "r²SCAN puts the magnetic metals Cr, Fe and Co too low in energy beside many of their compounds, so one that has been made can seem unstable, most of all where that element is among its competing phases.", "In our tests r²SCAN made most magnetic metals' net moments too large, a few by over half. A weak moment can be several times too large, and even a large one may not be real."], "caution": "Some of these results are doubtful; see the notes after them.", "values": {"magnetic_order": "ferrimagnetic", "kind_of_order_is_decided_in_this_method": false, "net_moment_μB_per_formula_unit": 0.28, "magnetisation_T": 0.027, "site_moments_μB": {"Fe": 1.26, "Co": -0.98}, "spin_polarisation_at_fermi_level_percent": -45, "list_of_orders": [{"order": "the ground state's order (spins opposed in all of the Co–Fe pairs at 2.88 Å, none of the Fe–Fe pairs at 4.08 Å, none of the Co–Co pairs at 4.08 Å and none of the Fe–Fe pairs at 7.29 Å)", "energy_meV_per_magnetic_atom": 0}, {"order": "spins opposed in all of the Co–Fe pairs at 2.88 Å, none of the Fe–Fe pairs at 4.08 Å, none of the Co–Co pairs at 4.08 Å and all of the Fe–Fe pairs at 7.29 Å", "energy_meV_per_magnetic_atom": 2.8}, {"order": "spins opposed in half of the Co–Fe pairs at 2.88 Å, all of the Fe–Fe pairs at 4.08 Å, all of the Co–Co pairs at 4.08 Å and all of the Fe–Fe pairs at 7.29 Å (1.6 μB on Fe and 0.7 μB on Co)", "energy_meV_per_magnetic_atom": 36}]}, "structure": {"cell": {"a": 4.076, "c": 7.288}, "sites": [["La", "2g", 0, 0.5, 0.3077], ["Fe", "1a", 0, 0, 0], ["Co", "1b", 0.5, 0.5, 0], ["Si", "2g", 0, 0.5, 0.8418]], "relaxed_in": "r²SCAN", "starting_structure": "a calculated one from the Open Quantum Materials Database"}, "ground_state": {"method": "r²SCAN", "program": "dft", "energy_above_hull_meV_per_atom": 59}, "notes_on_the_results": {"notes": ["Another order lies about as low in the rougher runs, and the net moment is small, so the kind of order isn't decided.", "By their coarse meshes of k-points, the list's energies can be several meV off.", "The polarisation is averaged over about 0.1 eV, and is negative since it favours the minority spin.", "Spins are opposed in all of the Co–Fe pairs at 2.88 Å and in none of the Co–Co pairs at 4.08 Å.", "This is the lowest state found from 16 collinear starts. The list's distances and energies, per Fe or Co atom, are from rougher runs with fewer k-points, on the structure relaxed from parallel spins. Some spins of a parallel start turned over by themselves, so there is no relaxed parallel state to compare with. The list leaves out further states, from +37 up."]}}